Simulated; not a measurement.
{"formula": "AlPO4", "space_group": "P2_1", "property": "phonon spectrum", "method": {"name": "harmonic phonons by finite displacements in r²SCAN", "program": "Our DFT code for the forces and phonopy 4.13 for the interpolation, with our own scripts for the force constants and sums", "known_error": "In our tests of r²SCAN, 11 of 136 crystals with a measured structure had an imaginary mode, and in 7 crystals whose lowest mode was at 20i to 73i cm⁻¹, VASP's lay within 9 cm⁻¹ of it."}, "notes": ["The LO–TO splitting is from Born charges and ε∞ found by perturbation theory in our DFT code with r²SCAN.", "The optical frequencies at Γ are without the shift of the longitudinal modes.", "The zone's boundary is listed only where a wave doubles the cell.", "A negative frequency is an imaginary one.", "Wavevectors q are in the reciprocal axes of the conventional cell.", "The remaining notes are on the crystal's structure and ground state.", "A real form can lie above another if it is made at high pressure or temperature. DFT can also misrank two forms, as r²SCAN puts rutile above anatase, and hcp Co above bcc.", "The gap in r²SCAN is typically 20 to 30% too narrow, by our tests."], "caution": "Some of these results are doubtful; see the notes after them.", "structure": {"cell": {"a": 4.982, "b": 8.299, "c": 5.09, "beta": 119.03}, "sites": [["Al", "2a", 0.0743, 0, 0.3319], ["P", "2a", 0.2536, 0.6258, 0.3234], ["O", "2a", 0.0687, 0.5162, 0.418], ["O", "2a", 0.1501, 0.7994, 0.308], ["O", "2a", 0.203, 0.5718, 1.0158], ["O", "2a", 0.4049, 0.1149, 0.4502]], "relaxed_in": "r²SCAN", "starting_structure": "a calculated one from the Materials Project"}, "values": {"has_imaginary_modes": null, "highest_frequency_cm-1": 1282, "optical_frequencies_at_gamma_cm-1": [46, 54, 81, 111, 168, 200, 211, 260, 308, 355, 391, 395, 406, 431, 431, 458, 472, 473, 487, 660, 696, 712, 712, 726, 745, 1103, 1107, 1111, 1115, 1116, 1152, 1164, 1263], "highest_longitudinal_frequency_at_gamma_cm-1": 1282, "frequencies_at_zone_boundary_cm-1": {"q = (0, 0, 1/2)": [12, 32, 81, 106, 132, 147, 197, 228, 246, 249, 256, 269, 378, 381, 393, 403, 420, 422, 447, 451, 484, 544, 608, 679, 711, 730, 743, 765, 1108, 1114, 1124, 1126, 1169, 1172, 1232, 1244], "q = (0, 1/2, 1/2)": [14, 14, 44, 44, 158, 158, 219, 219, 240, 240, 277, 277, 366, 366, 401, 401, 423, 423, 445, 445, 514, 514, 652, 652, 723, 723, 749, 749, 1111, 1111, 1126, 1126, 1165, 1165, 1243, 1243], "q = (1/2, 0, 0)": [19, 56, 100, 113, 140, 177, 196, 203, 224, 230, 246, 291, 355, 367, 378, 393, 424, 430, 453, 472, 492, 550, 635, 668, 727, 727, 732, 735, 1107, 1110, 1118, 1130, 1167, 1171, 1239, 1242], "q = (1/2, 0, 1/2)": [27, 66, 91, 115, 144, 146, 186, 190, 228, 228, 282, 322, 340, 356, 376, 381, 413, 443, 448, 456, 520, 552, 618, 682, 710, 728, 734, 750, 1115, 1115, 1118, 1129, 1160, 1171, 1213, 1259], "q = (0, 1/2, 0)": [34, 34, 42, 42, 118, 118, 142, 142, 180, 180, 273, 273, 377, 377, 399, 399, 438, 438, 472, 472, 503, 503, 680, 680, 712, 712, 740, 740, 1107, 1107, 1114, 1114, 1141, 1141, 1272, 1272], "q = (1/2, 1/2, 1/2)": [35, 35, 100, 100, 144, 144, 198, 198, 226, 226, 290, 290, 355, 355, 384, 384, 424, 424, 447, 447, 539, 539, 657, 657, 719, 719, 739, 739, 1115, 1115, 1120, 1120, 1164, 1164, 1242, 1242], "q = (1/2, 1/2, 0)": [47, 47, 96, 96, 146, 146, 193, 193, 227, 227, 298, 298, 355, 355, 377, 377, 423, 423, 465, 465, 520, 520, 670, 670, 717, 717, 731, 731, 1109, 1109, 1124, 1124, 1165, 1165, 1244, 1244]}, "dispersion_cm-1": {"(ζ, 0, 0)": {"ζ = 0": [0, 0, 0, 46, 54, 81, 112, 168, 202, 211, 260, 308, 355, 391, 395, 413, 431, 443, 458, 472, 478, 530, 661, 696, 712, 723, 726, 746, 1103, 1107, 1111, 1115, 1152, 1164, 1229, 1279], "ζ = 1/6*": [-31, 39, 60, 82, 87, 111, 135, 170, 208, 220, 253, 312, 355, 383, 387, 403, 429, 450, 454, 471, 486, 532, 640, 701, 715, 717, 728, 749, 1105, 1108, 1114, 1121, 1153, 1167, 1228, 1272], "ζ = 1/4*": [-26, 46, 75, 100, 119, 128, 159, 173, 216, 225, 248, 314, 354, 375, 379, 398, 427, 445, 457, 472, 490, 537, 629, 697, 714, 719, 731, 749, 1106, 1108, 1116, 1126, 1156, 1169, 1228, 1265], "ζ = 1/2": [19, 56, 100, 113, 140, 177, 196, 203, 224, 230, 246, 291, 355, 367, 378, 393, 424, 430, 453, 472, 492, 550, 635, 668, 727, 727, 732, 735, 1107, 1110, 1118, 1130, 1167, 1171, 1239, 1242]}, "(0, ζ, 0)": {"ζ = 0": [0, 0, 0, 46, 54, 82, 111, 169, 200, 211, 262, 308, 357, 391, 395, 406, 431, 440, 471, 473, 487, 514, 660, 700, 712, 714, 734, 745, 1106, 1107, 1113, 1116, 1130, 1152, 1263, 1279], "ζ = 1/4*": [23, 29, 35, 45, 76, 102, 124, 158, 194, 197, 265, 294, 364, 387, 396, 403, 434, 440, 471, 473, 492, 511, 666, 695, 712, 713, 736, 744, 1106, 1107, 1113, 1115, 1134, 1149, 1266, 1277], "ζ = 1/2": [34, 34, 42, 42, 118, 118, 142, 142, 180, 180, 273, 273, 377, 377, 399, 399, 438, 438, 472, 472, 503, 503, 680, 680, 712, 712, 740, 740, 1107, 1107, 1114, 1114, 1141, 1141, 1272, 1272]}, "(0, 0, ζ)": {"ζ = 0": [0, 0, 0, 46, 55, 81, 112, 168, 200, 211, 260, 309, 355, 391, 395, 421, 431, 435, 458, 472, 486, 524, 663, 696, 712, 715, 726, 750, 1103, 1111, 1114, 1115, 1152, 1164, 1239, 1263], "ζ = 1/4*": [35, 38, 58, 75, 95, 149, 166, 179, 217, 227, 258, 289, 369, 386, 401, 409, 426, 435, 442, 461, 503, 520, 622, 697, 705, 723, 735, 763, 1106, 1113, 1120, 1123, 1158, 1169, 1235, 1253], "ζ = 1/2": [12, 32, 81, 106, 132, 147, 197, 228, 246, 249, 256, 269, 378, 381, 393, 403, 420, 422, 447, 451, 484, 544, 608, 679, 711, 730, 743, 765, 1108, 1114, 1124, 1126, 1169, 1172, 1232, 1244]}}, "density_of_states": {"bin_width_cm-1": 100, "percent_of_modes": [9, 13, 10, 11, 13, 5, 6, 11, 0, 0, 0, 17, 6], "percent_imaginary": 0.3}, "mean_frequency_cm-1": null, "zero_point_energy_meV_per_atom": null, "vibrational_entropy_J_per_K_mol_atoms": null, "isochoric_heat_capacity_J_per_K_mol_atoms": null}, "ground_state": {"method": "r²SCAN", "program": "our DFT code", "energy_above_hull_meV_per_atom": 10, "magnetic_order": "none"}, "notes_on_the_results": {"notes": ["The force constants are from frozen waves at 8 distinct wavevectors, on a superlattice that is at least 9 Å across. One more wave was calculated, where the interpolation was imaginary. 2 further waves were calculated apart, and the interpolation doesn't use them.", "It isn't settled whether any mode is imaginary. The lowest calculated mode is 6i cm⁻¹ at q = (1/5, 2/5, 2/5). That mode's stiffness is within the calculation's noise of zero. It has 72% of its kinetic energy on O, 15% on P and 14% on Al. O moves furthest.", "The sums over the modes don't count as values, since they need every mode to be real, which is in doubt. With every imaginary mode, which is 0.3% of all, taken as a real one of the same size, the sums over the zone give a mean frequency of 549 cm⁻¹, a zero-point energy of 102.0 meV per atom, and at 298 K an entropy of 16.1 and a heat capacity of 15.1 J/(K·mol of atoms). The lowest gap in the spectrum runs from 322 to 340 cm⁻¹.", "The dispersion's lines are in the reciprocal axes of the conventional cell, and run from Γ up to the wave that doubles the primitive cell. A point with * is interpolated, which is least sure for the lowest branches, and can make a real mode imaginary. At ζ = 0 the longitudinal modes have their shift for that direction. On a superlattice under 10 Å across, a low mode with * can be off by half or more, as one was in our test of HfVGe. A mode with * that lies below the lowest calculated one may be the interpolation's own error. Here the interpolation may well make the lowest modes too soft.", "The remaining notes are on the crystal's structure and ground state.", "The crystal lies 10 meV per atom above another structure of this formula, a measured one (COD 9010367) in space group P3_121."]}, "run_times": {"this_property": ["Our DFT code, r²SCAN single point, 166 runs: from 9 s (12 atoms, 48 k-points) to 24 s (24 atoms, 32 k-points) on 4 vCPUs (AMD EPYC), summing to 52 min.", "Our DFT code, r²SCAN single point, 72 runs: from 9 s to 19 s (both of those: 60 atoms, 12 k-points) on 16 vCPUs (AMD EPYC), summing to 17 min.", "Our DFT code, r²SCAN DFPT permittivity and Born charges with their ground state (12 atoms, 48 k-points, further k-points of its own for the field's response): 10 s on 16 vCPUs (AMD EPYC).", "phonopy, phonon spectrum and thermal properties from given force constants (12 atoms): 7 s on 4 vCPUs (AMD EPYC).", "phonopy, phonon density of states from given force constants (12 atoms): 2 s on 4 vCPUs (AMD EPYC).", "phonopy, phonon dispersion from given force constants (12 atoms): 2 s on 4 vCPUs (AMD EPYC).", "Together these used 8.0 vCPU-hours."]}}